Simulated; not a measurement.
{"subject": "Segregation of P in place of Ti to the coincidence interface of C54 TiSi2(001) with bcc Ta(110)", "series": ["Guests in place of Ti at the coincidence interface of C54 TiSi2(001) with bcc Ta(110), in which the guest changes", "P in place of Ti at the interfaces of TiSi2 (C54), in which the other material or the faces that meet changes"], "method": "Plane-wave PAW r²SCAN, at a cutoff of 360 eV, with no spin–orbit coupling, zero-point energy or entropy. The periodic cell has 168 sites and one guest for every 1.18 nm² of the interface, 8.2 Å from its images. Its size is fixed, and its second interface, whose atoms are held, is 13.0 Å away across the TiSi2. The learned potential PET-MAD proposed forms at the interface from 59 starts. r²SCAN relaxed 12 of those forms, mostly the likeliest to be lowest. The perfect crystal, in a cell of 96 sites, was searched likewise. Throughout, the perfect crystal included, the guest replaces one Ti atom. It may prefer another sort of site, which isn't compared here. A guest beside a vacancy wasn't tried, and a large one may lie lower there. Nor was it tried on the sites of the Ta or inside that, where it may lie lower. Relaxations ran to 0.015 eV/Å, looser than the program's default, on 3 k-points with a Gaussian smearing of 0.25 eV. Each energy is a single point on 22 k-points, at a smearing of 0.15 eV, with a search for lower electronic states, extrapolated to no smearing. In those the program solves a few k-points and interpolates to the rest, which isn't its default, and the search's trials take a coarser mesh. The other cells' meshes are about as dense. The other methods are such single points on r²SCAN's lowest structures, scaled to their own volume of TiSi2: PBEsol (330 eV, lengths × 0.996) and RPBE (330 eV, lengths × 1.0114). Neighbours are an element's atoms up to 1.25 times as far as its nearest. A segregation energy is a form's energy less that of the guest's lowest form in the perfect crystal, so a negative one means that the interface binds it. Whether the guest would dissolve or precipitate isn't tested.", "known_errors": "In our tests on 6 cases at interfaces, twice the area moved the lowest segregation energy by 0.04 eV on average (8% of the mean size, and at most 0.11 eV), and the change in the work of separation by 0.07 eV on average (8% of the mean size, and at most 0.18 eV). Harder searches on other potentials found a form over 0.05 eV lower, in the bulk or at the interface, in none of 20 random cases, and on the faces in 4 of 20. None of those tests had a compound wire or SiO2. ", "lab_check": "Too few measurements could be compared to pass or fail our segregation energies at interfaces. Against the only one, a loosely measured enthalpy at Al's interface with Al₂O₃, r²SCAN bound the guest too weakly, by 57% of the measured size.", "clean_interface": {"method": "r²SCAN", "surface_cells_of_wire_and_partner": [6, 15], "angle_between_their_shortest_lattice_vectors_deg": 10.7, "wire_strain_percent": 0, "partner_principal_strains_percent": [1.6, 0.2], "wire_thickness_A": 13.0, "partner_thickness_A": 9.3, "wire_atoms_in_a_full_layer": 18, "wire_atoms_added_at_the_interface": 0, "wires_outer_layers": [{"atoms": 18, "spacing_from_the_partners_first_layer_A": 2.25}], "pairs_across_the_interface": {"Si-Ta": {"shortest_A": 2.52, "within_3.37_A": {"pairs_per_nm2": 28.8, "mean_A": 2.77}}, "Ti-Ta": {"shortest_A": 2.63, "within_3.96_A": {"pairs_per_nm2": 22.9, "mean_A": 3.26}}}, "work_of_separation_J_m2": 3.99, "work_of_adhesion_against_a_perfect_face_J_m2": 3.99, "work_of_parting_one_layer_within_the_wire_J_m2": 2.99, "found_by": "learned potentials' searches over translations and the number of the wire's formula units, with the lowest forms relaxed in r²SCAN. The orientation and termination were chosen, and the interface was kept sharp."}, "in_the_perfect_crystal": [{"form": "in place of Ti", "r²SCAN": {"site_without_the_guest": {"neighbours": "10 Si at a mean 2.67 Å and 4 Ti at a mean 3.19 Å", "Voronoi_volume_A3": 14.0}, "guest_off_that_site_A": 0.76, "guest_to_neighbours_A": {"Si": [2.21, 2.21], "Ti": [2.7, 2.73]}, "guest_Voronoi_volume_A3": 15.2, "largest_move_of_the_host_A": 0.27, "guest_Bader_charge_e": -1.41}}], "at_the_interface": [{"form": "in place of Ti, 0.7 Å from the plane", "such_places_per_nm2": 0.85, "r²SCAN": {"site_without_the_guest": {"neighbours": "8 Si at a mean 2.72 Å, 2 Ta at a mean 2.92 Å and 2 Ti at a mean 3.18 Å", "Voronoi_volume_A3": 15.3}, "guest_off_that_site_A": 1.14, "guest_to_neighbours_A": {"Si": [2.35, 2.41], "Ta": [2.4, 2.62, 2.9, 2.95], "Ti": [2.69]}, "guest_Voronoi_volume_A3": 15.5, "largest_move_of_the_host_A": 0.79, "guest_Bader_charge_e": -1.25, "segregation_energy_eV": -3.53}}, {"form": "in place of Ti, 0.7 Å from the plane", "such_places_per_nm2": 0.85, "r²SCAN": {"site_without_the_guest": {"neighbours": "8 Si at a mean 2.70 Å, 2 Ta at a mean 2.93 Å and 2 Ti at a mean 3.17 Å", "Voronoi_volume_A3": 15.1}, "guest_off_that_site_A": 1.06, "guest_to_neighbours_A": {"Si": [2.34, 2.36], "Ta": [2.4, 2.69, 2.8], "Ti": [2.69]}, "guest_Voronoi_volume_A3": 15.4, "largest_move_of_the_host_A": 0.38, "guest_Bader_charge_e": -1.25, "segregation_energy_eV": -3.48}}, {"form": "in place of Ti, 0.8 Å from the plane (the roomiest site)", "such_places_per_nm2": 0.85, "r²SCAN": {"site_without_the_guest": {"neighbours": "6 Si at a mean 2.68 Å, 2 Ti at a mean 3.01 Å and 4 Ta at a mean 3.15 Å", "Voronoi_volume_A3": 16.0}, "guest_off_that_site_A": 0.88, "guest_to_neighbours_A": {"Si": [2.4, 2.52, 2.9, 3.0], "Ta": [2.55, 2.58, 2.63], "Ti": [2.63]}, "guest_Voronoi_volume_A3": 15.6, "largest_move_of_the_host_A": 0.55, "guest_Bader_charge_e": -1.2, "segregation_energy_eV": -3.48}}, {"form": "in place of Ti, 0.9 Å from the plane", "such_places_per_nm2": 0.85, "r²SCAN": {"site_without_the_guest": {"neighbours": "7 Si at a mean 2.61 Å, 3 Ta at a mean 2.99 Å and 2 Ti at a mean 3.21 Å", "Voronoi_volume_A3": 15.1}, "guest_off_that_site_A": 1.02, "guest_to_neighbours_A": {"Si": [2.28, 2.44, 2.54], "Ta": [2.44, 2.67, 2.73], "Ti": [2.84]}, "guest_Voronoi_volume_A3": 15.1, "largest_move_of_the_host_A": 0.47, "guest_Bader_charge_e": -1.33, "segregation_energy_eV": -3.09}}, {"form": "in place of Ti, 0.9 Å from the plane", "such_places_per_nm2": 0.85, "r²SCAN": {"site_without_the_guest": {"neighbours": "7 Si at a mean 2.64 Å, 3 Ta at a mean 3.00 Å and 3 Ti at a mean 3.19 Å", "Voronoi_volume_A3": 15.2}, "guest_off_that_site_A": 0.91, "guest_to_neighbours_A": {"Si": [2.36, 2.42, 2.59, 2.65], "Ta": [2.45, 2.66, 2.8], "Ti": [2.65]}, "guest_Voronoi_volume_A3": 14.5, "largest_move_of_the_host_A": 0.43, "guest_Bader_charge_e": -1.34, "segregation_energy_eV": -2.84}}, {"form": "in place of Ti, 2.9 Å from the plane", "such_places_per_nm2": 0.85, "r²SCAN": {"site_without_the_guest": {"neighbours": "10 Si at a mean 2.73 Å and 4 Ti at a mean 3.08 Å", "Voronoi_volume_A3": 14.5}, "guest_off_that_site_A": 0.9, "guest_to_neighbours_A": {"Si": [2.33, 2.36, 2.38, 2.65], "Ti": [2.56, 2.73]}, "guest_Voronoi_volume_A3": 15.1, "largest_move_of_the_host_A": 0.46, "guest_Bader_charge_e": -1.32, "segregation_energy_eV": -1.81}}, {"form": "in place of Ti, 2.9 Å from the plane (the tightest site)", "such_places_per_nm2": 0.85, "r²SCAN": {"site_without_the_guest": {"neighbours": "10 Si at a mean 2.69 Å and 4 Ti at a mean 3.21 Å", "Voronoi_volume_A3": 14.3}, "guest_off_that_site_A": 0.92, "guest_to_neighbours_A": {"Si": [2.3, 2.35, 2.42, 2.47, 2.72], "Ti": [2.64, 2.84]}, "guest_Voronoi_volume_A3": 14.5, "largest_move_of_the_host_A": 0.51, "guest_Bader_charge_e": -1.3, "segregation_energy_eV": -1.37}}], "lowest_form": {"segregation_energy_eV": {"r²SCAN": -3.53, "PBEsol": -3.37, "RPBE": -3.16}, "agreement": "The methods agree on the sign. In r²SCAN, PBEsol and RPBE the interface binds the guest. They span 0.37 eV, or 10% of the largest."}, "structure": {"about": "The lowest form at the interface, relaxed in r²SCAN, in Å, from the guest outwards. The interface is normal to z.", "cell": [[7.115, 4.132, 0.0], [-7.2, 12.397, 0.0], [-0.696, -0.147, 22.299]], "atoms": "P 0.00 0.00 0.00; Si -0.83 2.18 -0.31; Ta -0.64 -1.56 1.71; Si 2.23 0.84 -0.35; Ta 0.82 1.69 1.82; Ti 0.39 1.05 -2.45; Ta -1.98 1.12 1.80; Ta 2.23 -0.81 1.76; Si 0.42 -1.64 -2.62; Si 1.88 -2.50 -0.24; Si -1.95 -0.45 -2.50; Si -3.20 0.13 -0.29; Si -2.52 -2.26 -0.52; Ti 1.52 3.25 -0.58; Si -0.63 -3.65 -0.38; Si 2.70 -0.31 -2.63; Si -2.02 2.43 -2.61; Ta 0.12 0.08 4.12; Ti 3.98 -0.94 -0.54; Ta -3.54 -1.90 1.72; Ti -3.33 2.83 -0.49; Ta 0.96 -3.94 1.72; Ti -1.87 -3.14 -2.67; Si 2.80 2.42 -2.63; Ta -0.59 4.22 1.63; Si 0.38 3.73 -2.81; Si -0.70 4.57 -0.90; Si 0.32 -0.33 -4.74; Ti 2.77 -3.00 -2.67; Ta 1.57 -2.35 4.10; Ta -2.73 -0.47 4.15; Ta -1.28 2.59 4.11; Ta 2.97 0.67 4.14; Ta -1.97 -4.40 1.83; Ta -4.79 0.60 1.85; Ti -4.40 1.02 -2.56; Ta -1.30 -2.92 4.12; Si 0.37 -4.56 -2.55; Ti -2.05 1.02 -4.72; Ta 3.79 -3.19 1.71; Si 0.36 2.37 -4.81; Ta -3.41 3.66 2.02; Si -1.96 -1.68 -4.74; Ta 1.54 3.15 4.14; Ti 2.72 1.07 -4.77; Ti 0.40 -3.10 -4.74; Si 2.75 -1.66 -4.79; Si 0.83 -5.73 -0.31; Ti 3.30 -4.77 -0.56; Si 1.33 5.83 -0.34; Si -2.85 5.31 0.01; Si 5.17 -1.65 -2.67; Si 5.32 -3.03 -0.62; Ta -4.15 2.01 4.20; Ti -2.22 5.21 -2.66; Ta 4.42 -1.78 4.12; Si -4.56 3.78 -2.54; Si -2.11 3.78 -4.78; Ta -0.60 -1.44 6.42; Si 2.65 3.79 -4.75; Ta 0.81 1.61 6.41; Ta 0.20 -5.37 4.10; Ta -2.03 1.01 6.46; Ta 2.29 -0.83 6.43; Si -4.41 2.44 -4.73; Si -0.81 0.43 -6.86; Si 2.70 -5.76 -2.75; Si 5.07 -0.34 -4.79; Ta 2.35 -6.34 1.78; Ta 0.12 5.64 4.12; Ta 3.04 -4.77 4.11; Ti 0.30 5.19 -4.83; Si 0.29 6.57 -2.68; Si 2.72 -4.46 -4.83; Ta -2.70 5.10 4.17; Si -5.64 4.34 -0.26; Ta -0.47 -6.93 1.73; Ti -0.92 7.09 -0.50; Ti 1.55 -0.99 -6.93; Ta -6.25 3.02 1.88; Si 5.02 -4.52 -2.63; Si -0.85 -2.40 -6.83; Ta -2.04 6.73 2.00; Si 1.51 1.75 -6.96; Ta 0.91 -3.87 6.41; Si 0.43 -5.86 -4.73; Ta -3.43 -1.96 6.48; Ta -0.58 4.08 6.41; Ti -3.20 -1.00 -6.85; Ti 5.10 -3.09 -4.77; Ti -0.86 3.15 -6.93; Ti 0.29 -7.25 -2.50; Si -3.27 1.76 -6.85; Si 3.96 0.41 -6.86; Si 1.59 -3.74 -6.96; Ta -3.47 3.50 6.40; Ta -1.98 -4.43 6.47; Ta -4.88 0.51 6.45; Ta 3.76 -3.25 6.45; Si 3.89 -2.43 -6.90; Ta -5.56 4.57 4.16; Ti -4.45 5.17 -4.77; Ta 5.94 -4.19 4.16; Si -2.06 6.59 -4.82; Si 1.56 4.52 -6.94; Ti -0.81 -5.14 -6.87; Ta 0.07 0.03 8.70; Si -3.21 4.54 -6.94; Ti -0.74 -1.01 -8.93; Si -0.93 5.85 -6.97; Ta 1.64 -2.29 8.70; Ta -1.37 2.55 8.78; Si 0.25 7.93 -4.76; Si 1.62 0.42 -9.10; Si -0.86 1.76 -9.08; Ta 2.32 -6.31 6.42; Ta 2.92 0.75 8.83; Ta 1.40 3.14 8.74; Ta -2.82 -0.49 8.96; Ta -1.21 -3.01 8.83; Ti -5.62 3.12 -6.91; Ta -0.50 -6.87 6.44; Ta -1.98 6.67 6.40; Si -3.21 0.41 -8.94; Ta -6.29 3.02 6.47; Ti 3.94 -5.15 -6.97; Si 1.49 -2.41 -9.10; Si 1.53 -6.54 -6.93; Si -0.79 -3.73 -8.98; Ti 3.84 -0.98 -8.94; Ti 1.54 3.16 -9.14; Ta -4.21 2.10 8.76; Si 3.88 1.75 -8.99; Si 6.35 -3.76 -6.88; Ti -3.21 3.11 -9.06; Ta -2.74 5.07 8.37; Ta 4.52 -1.78 8.96; Si -0.80 4.53 -9.15; Ta 0.31 -5.40 8.76; Ta 0.07 5.53 8.81; Ta 3.08 -4.81 8.78; Si 3.95 -3.74 -9.09; Ti 1.56 -5.15 -9.13; Si 1.45 5.89 -9.08; Si -0.42 -1.57 10.86; Si -1.98 -0.26 -10.85; Si 2.13 -0.69 10.86; Ti -0.27 1.09 11.10; Si 6.32 -2.40 -8.95; Si -3.30 5.86 -9.16; Ta -5.55 4.61 8.82; Ta 5.93 -4.37 8.76; Si 2.35 2.33 10.99; Si -0.33 3.79 10.86; Si -2.72 2.23 10.99; Si -5.56 4.50 -9.08; Ti -2.00 -3.05 -11.08; Ti -0.90 7.28 -9.07; Ti 1.99 -3.34 11.10; Si -0.62 -4.58 11.01; Si 5.09 -1.70 -10.85; Ti -5.06 0.84 11.13; Ti -2.74 5.07 10.99; Si 2.06 -6.05 10.87; Si -5.05 3.53 11.06; Si 4.44 -4.48 10.99; Si -0.42 6.62 11.06; Ti -0.34 -7.23 11.13"}, "run_times": ["relaxations with the learned potential PET-MAD, which propose the guest's sites, 2 runs (96 to 168 atoms): 131 to 300 s each on 16 vCPUs (AMD EPYC, Intel Xeon).", "r²SCAN relaxation, 24 runs (96 to 168 atoms): 70 to 2,158 s each on 8 vCPUs (AMD EPYC, Intel Xeon).", "r²SCAN single point, with a search for lower electronic states, in the DFT code, 2 runs (96 atoms): 284 to 979 s each on 8 vCPUs (AMD EPYC, Intel Xeon).", "PBEsol stresses of the perfect crystal, for its lattice, in the DFT code (6 atoms): 76 s on 16 vCPUs (AMD EPYC).", "PBEsol single point, with a search for lower electronic states, in the DFT code, 2 runs (96 atoms): 136 to 220 s each on 8 vCPUs (AMD EPYC).", "RPBE stresses of the perfect crystal, for its lattice, in the DFT code (6 atoms): 59 s on 16 vCPUs (AMD EPYC).", "RPBE single point, with a search for lower electronic states, in the DFT code, 2 runs (96 atoms): 115 to 164 s each on 8 vCPUs (AMD EPYC, Intel Xeon).", "r²SCAN single point, with a search for lower electronic states, in the DFT code (168 atoms): 42 s on one H200.", "r²SCAN single point, with a search for lower electronic states, in the DFT code, 7 runs (168 atoms): 44 to 50 s each on one H100.", "PBEsol single point, with a search for lower electronic states, in the DFT code (168 atoms): 22 s on one H100.", "PBEsol single point, with a search for lower electronic states, in the DFT code (168 atoms): 30 s on one H200.", "RPBE single point, with a search for lower electronic states, in the DFT code (168 atoms): 27 s on one H100.", "RPBE single point, with a search for lower electronic states, in the DFT code (168 atoms): 22 s on one H200."]}